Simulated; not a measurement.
{"formula": "Ag2Ga2SeS3", "space_group": "C2", "property": "band gap", "method": {"name": "HSE06, without phonons or spin–orbit coupling, but for the values that name the coupling", "program": "dft", "known_error": "In our tests on 80 compounds of Cu or Ag, HSE06 missed the measured gap by 0.35 eV on average, and was usually too narrow."}, "values": {"band_gap_eV": 2.03, "gap_type": "direct", "valence_top_at": "Γ", "conduction_bottom_at": "Γ", "least_direct_gap_eV": 2.03, "band_gap_with_spin_orbit_eV": 2.02}, "structure": {"cell": {"a": 11.988, "b": 5.764, "c": 5.876, "beta": 118.56}, "sites": [["Ag", "4c", 0.1349, 0, 0.871], ["Ga", "4c", 0.1261, 0.4826, 0.3805], ["Se", "2a", 0, 0.7102, 0], ["S", "2b", 0, 0.2735, 0.5], ["S", "4c", 0.2489, 0.2325, 0.2919]], "relaxed_in": "r²SCAN", "starting_structure": "a calculated one from the Materials Project"}, "ground_state": {"method": "r²SCAN", "program": "dft", "energy_above_hull_meV_per_atom": 3, "band_gap_eV": 1.39, "magnetic_order": "none"}, "notes_on_the_results": {"notes": ["The gap with spin–orbit coupling is HSE06's, less the 0.01 eV that the coupling takes from the gap in r²SCAN on this structure."]}, "run_times": {"this_property": ["HSE06 single point with band energies (8 atoms, 100 k-points, bands at 3 k-points): 65 s on 16 vCPUs (AMD EPYC).", "r²SCAN+SOC single point with band energies (8 atoms, 60 k-points, with a search for the band edges): 78 s on 16 vCPUs (AMD EPYC).", "Together these used 38 vCPU-minutes.", "Of these, the runs added for a study of the band edges with spin–orbit coupling used 21 vCPU-minutes."]}}